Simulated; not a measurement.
{"formula": "Sr2H2IBr", "space_group": "P4mm", "property": "electric field gradients and quadrupole couplings", "method": {"name": "r²SCAN+rVV10", "program": "dft", "known_error": "In our tests on 74 crystals, 83 quadrupole couplings of various elements lay typically 10% from the measured ones, and within 25% four times in five, though small ones can be far off."}, "notes": ["The gradients are for atoms at rest. Vzz is the tensor's principal value of largest size. A coupling is the size of eQVzz/h, for the isotope's tabulated quadrupole moment Q (Stone, IAEA, INDC(NDS)-0833, 2021). A site's number counts its element's sites in the structure's order.", "Spin–orbit coupling is left out, which can move the gradients at and beside I. In our tests it moved some heavy elements' by next to nothing, and Bi's in Bi₂Se₃ by over half.", "Our tests had no ²H.", "The remaining notes are on the crystal's structure and ground state.", "The gap in r²SCAN+rVV10 is typically 20 to 30% too narrow, by our tests."], "caution": "The crystal's structure or ground state is in some doubt; see the notes after the results.", "structure": {"cell": {"a": 4.247, "c": 7.851}, "sites": [["Sr", "1a", 0, 0, 0], ["Sr", "1b", 0.5, 0.5, 0.3384], ["H", "2c", 0.5, 0, 0.1786], ["I", "1a", 0, 0, 0.5397], ["Br", "1b", 0.5, 0.5, 0.8645]], "relaxed_in": "r²SCAN+rVV10", "starting_structure": "a calculated one, made by putting other elements into a structure from the Materials Project or the Crystallography Open Database and relaxing it with the learned potential PET-OMat"}, "values": {"sites": {"Sr1": {"Vzz_1e21_V_per_m2": 2.57, "asymmetry": 0.0, "isotope": "87Sr", "quadrupole_coupling_size_MHz": 18.9, "highest_NQR_line_MHz": 3.16}, "Sr2": {"Vzz_1e21_V_per_m2": 3.64, "asymmetry": 0.0, "isotope": "87Sr", "quadrupole_coupling_size_MHz": 26.8, "highest_NQR_line_MHz": 4.47}, "H": {"Vzz_1e21_V_per_m2": 0.064, "asymmetry": 0.18, "isotope": "2H", "quadrupole_coupling_size_MHz": 0.0044, "highest_NQR_line_MHz": 0.0035}, "I": {"Vzz_1e21_V_per_m2": 2.33, "asymmetry": 0.0, "isotope": "127I", "quadrupole_coupling_size_MHz": 38.7, "highest_NQR_line_MHz": 11.6}, "Br": {"Vzz_1e21_V_per_m2": -5.11, "asymmetry": 0.0, "Vzz_axis": "along c", "isotope": "79Br", "quadrupole_coupling_size_MHz": 38.1, "highest_NQR_line_MHz": 19.1}}}, "ground_state": {"method": "r²SCAN+rVV10", "program": "dft", "energy_above_hull_meV_per_atom": 6, "magnetic_order": "none"}, "notes_on_the_results": {"notes": ["By Löwdin's projections, Br's p orbital along the axis of Vzz holds 1.83 electrons, and the two across it 1.79 each on average. These counts move charge from anions to cations, so they compare only between sites with like neighbours, and to about 0.03 electron. In our tests an imbalance of under 0.2 electron followed the gradient poorly.", "The remaining notes are on the crystal's structure and ground state.", "The crystal's strongest bonds, judged by their lengths, formed layers before its relaxation, and now form a three-dimensional network."]}, "run_times": {"this_property": ["r²SCAN+rVV10 single point with electric field gradients (6 atoms, 294 k-points): 9 s on 4 vCPUs (Intel Xeon).", "r²SCAN+rVV10 single point (6 atoms, 294 k-points): 12 s on 4 vCPUs (Intel Xeon).", "Together these used 84 vCPU-seconds."]}}